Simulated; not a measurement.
{"subject": "Segregation of W in place of Al to the coincidence interface of NiAl(110) with bcc Ta(110)", "series": ["Guests in place of Al at the coincidence interface of NiAl(110) with bcc Ta(110), in which the guest changes", "W in place of Al at the interfaces of NiAl (CsCl type), in which the other material or the faces that meet changes"], "method": "Plane-wave PAW r²SCAN in our DFT code, at a cutoff of 480 eV, with no spin–orbit coupling, zero-point energy or entropy. The periodic cell has 132 sites and one guest for every 0.70 nm² of the interface, 8.6 Å from its images. Its size is fixed, and its second interface, whose atoms are held, is 16.5 Å away across the NiAl. The learned potential PET-MAD proposed forms at the interface from 29 starts. r²SCAN relaxed 4 of those forms, mostly the likeliest to be lowest. The perfect crystal, in a cell of 128 sites, was searched likewise. Throughout, the perfect crystal included, the guest replaces one Al atom. It may prefer another sort of site, which isn't compared here. The interface has more symmetry than the whole cell, so some of the forms that were relaxed may be near copies. Only the lowest of any that match is listed. A guest beside a vacancy wasn't tried, and a large one may lie lower there. Nor was it tried on the sites of the Ta or inside that, where it may lie lower. Relaxations ran to 0.015 eV/Å, looser than the program's default, on 6 k-points with a Gaussian smearing of 0.25 eV. Each energy is a single point on 34 k-points, at a smearing of 0.15 eV, with a search for lower electronic states, extrapolated to no smearing. In those the program solves a few k-points and interpolates to the rest, which isn't its default, and the search's trials take a coarser mesh. The other cells' meshes are about as dense. The other methods are such single points on r²SCAN's lowest structures, scaled to their own volume of NiAl: PBEsol (360 eV, lengths × 0.9993) and RPBE (360 eV, lengths × 1.0186). Neighbours are an element's atoms up to 1.25 times as far as its nearest. A segregation energy is a form's energy less that of the guest's lowest form in the perfect crystal, so a negative one means that the interface binds it. Whether the guest would dissolve or precipitate isn't tested.", "known_errors": "In our tests on 6 cases at interfaces, twice the area moved the lowest segregation energy by 0.04 eV on average (8% of the mean size, and at most 0.11 eV), and the change in the work of separation by 0.07 eV on average (8% of the mean size, and at most 0.18 eV). Harder searches on other potentials found a form over 0.05 eV lower, in the bulk or at the interface, in none of 20 random cases, and on the faces in 4 of 20. None of those tests had a compound wire or SiO2. ", "lab_check": "Too few measurements could be compared to pass or fail our segregation energies at interfaces. Against the only one, a loosely measured enthalpy at Al's interface with Al₂O₃, r²SCAN bound the guest too weakly, by 57% of the measured size.", "clean_interface": {"method": "r²SCAN", "surface_cells_of_wire_and_partner": [2, 3], "angle_between_their_shortest_lattice_vectors_deg": 0.0, "wire_strain_percent": 0, "partner_principal_strains_percent": [0.1, 0.1], "wire_thickness_A": 16.5, "partner_thickness_A": 9.3, "wire_atoms_in_a_full_layer": 12, "wire_atoms_added_at_the_interface": 12, "wires_outer_layers": [{"atoms": 12, "spacing_from_the_partners_first_layer_A": 2.31}], "pairs_across_the_interface": {"Al-Ta": {"shortest_A": 2.77, "within_3.49_A": {"pairs_per_nm2": 25.9, "mean_A": 2.9}}, "Ni-Ta": {"shortest_A": 2.67, "within_3.53_A": {"pairs_per_nm2": 25.9, "mean_A": 2.96}}}, "work_of_separation_J_m2": 3.84, "parted_face": "The faces keep the interface's own arrangement or number of atoms, so they aren't both perfect.", "work_of_adhesion_against_a_perfect_face_J_m2": 3.85, "work_of_parting_one_layer_within_the_wire_J_m2": 3.53, "found_by": "learned potentials' searches over translations and the number of the wire's formula units, with the lowest forms relaxed in r²SCAN. The orientation and termination were chosen, and the interface was kept sharp."}, "in_the_perfect_crystal": [{"form": "in place of Al", "r²SCAN": {"site_without_the_guest": {"neighbours": "8 Ni at a mean 2.48 Å and 6 Al at a mean 2.86 Å", "Voronoi_volume_A3": 11.7}, "guest_to_neighbours_A": {"Ni": [2.48, 2.48, 2.48, 2.48, 2.49, 2.49, 2.49, 2.49], "Al": [2.89, 2.89, 2.89, 2.89, 2.89, 2.89]}, "guest_Voronoi_volume_A3": 11.9, "largest_move_of_the_host_A": 0.02, "guest_Bader_charge_e": 0.4}}], "at_the_interface": [{"form": "in place of Al, 1.2 Å from the plane", "r²SCAN": {"site_without_the_guest": {"neighbours": "6 Ni at a mean 2.48 Å, 3 Ta at a mean 2.90 Å and 4 Al at a mean 2.85 Å", "Voronoi_volume_A3": 12.9}, "guest_to_neighbours_A": {"Ni": [2.46, 2.48, 2.53, 2.55, 2.55, 2.6], "Ta": [2.62, 2.81, 3.1], "Al": [2.87, 2.89, 2.9, 2.98]}, "guest_Voronoi_volume_A3": 13.3, "largest_move_of_the_host_A": 0.13, "guest_Bader_charge_e": 0.01, "segregation_energy_eV": -0.5}}, {"form": "in place of Al, 1.2 Å from the plane (the roomiest site)", "r²SCAN": {"site_without_the_guest": {"neighbours": "6 Ni at a mean 2.48 Å, 3 Ta at a mean 2.90 Å and 4 Al at a mean 2.85 Å", "Voronoi_volume_A3": 13.0}, "guest_to_neighbours_A": {"Ni": [2.46, 2.49, 2.54, 2.56, 2.56, 2.61], "Ta": [2.62, 2.82, 3.05], "Al": [2.87, 2.89, 2.9, 3.0]}, "guest_Voronoi_volume_A3": 13.4, "largest_move_of_the_host_A": 0.12, "guest_Bader_charge_e": -0.01, "segregation_energy_eV": -0.48}}, {"form": "in place of Al, 3.2 Å from the plane (the tightest site)", "r²SCAN": {"site_without_the_guest": {"neighbours": "8 Ni at a mean 2.48 Å and 6 Al at a mean 2.87 Å", "Voronoi_volume_A3": 11.7}, "guest_to_neighbours_A": {"Ni": [2.47, 2.47, 2.48, 2.48, 2.49, 2.49, 2.5, 2.5], "Al": [2.86, 2.86, 2.89, 2.89, 2.93, 2.94]}, "guest_Voronoi_volume_A3": 11.9, "largest_move_of_the_host_A": 0.06, "guest_Bader_charge_e": 0.37, "segregation_energy_eV": -0.09}}, {"form": "in place of Al, 3.2 Å from the plane", "r²SCAN": {"site_without_the_guest": {"neighbours": "8 Ni at a mean 2.49 Å and 6 Al at a mean 2.85 Å", "Voronoi_volume_A3": 11.9}, "guest_to_neighbours_A": {"Ni": [2.47, 2.47, 2.48, 2.48, 2.49, 2.49, 2.5, 2.5], "Al": [2.88, 2.88, 2.88, 2.88, 2.89, 2.89]}, "guest_Voronoi_volume_A3": 11.9, "largest_move_of_the_host_A": 0.04, "guest_Bader_charge_e": 0.38, "segregation_energy_eV": -0.04}}], "lowest_form": {"segregation_energy_eV": {"r²SCAN": -0.5, "PBEsol": -0.55, "RPBE": -0.47}, "agreement": "The methods agree on the sign. In r²SCAN, PBEsol and RPBE the interface binds the guest. They span 0.08 eV, or 15% of the largest.", "second_code": "On the same structures and the relaxations' k-points, VASP's r²SCAN differs from our DFT code's by -0.034 eV, or 6.8% of the value."}, "cohesion": {"method": "The cell is parted between its two materials by 13 Å of vacuum, with a dipole correction, and relaxed. The change in the work of separation is the guest's energy on the faces less that in its lowest form at the interface (Rice and Wang's measure), so a positive one strengthens it and a negative one embrittles it. This is ideal brittle parting, with no plasticity, and it matters only as far as the guest gathers there. r²SCAN relaxed 3 of the potential's forms on the faces. The two materials stay joined at the cell's second interface.", "lab_check": "This sort missed its lab check, of the sign of a guest's effect on adhesion. With the guest in the lowest form that counted on either face, r²SCAN (in some cases r²SCAN+rVV10) had the right sign in 12 of 13 cases where it lowers a measured adhesion, and in 6 of 11 where it raises one (3 of 11 before we found values on oxides' faces unsound, and stopped counting them). With the guest kept on the wire's face those were 9 of 13 and 9 of 11. Most of the measurements are loose, and a bare face can be far more reactive than a real one.", "doubts": ["Some of these results are doubtful; see the notes after them."], "with_the_guest_on_the_face_of_the_wire": {"form": "in place of Al, 2.0 Å beneath the outermost plane of the face of NiAl", "r²SCAN": {"site_without_the_guest": {"neighbours": "8 Ni at a mean 2.46 Å and 6 Al at a mean 2.88 Å", "Voronoi_volume_A3": 11.5}, "guest_to_neighbours_A": {"Ni": [2.39, 2.39, 2.48, 2.48, 2.48, 2.48, 2.52, 2.52], "Al": [2.89, 2.89, 2.9, 2.9, 2.92, 2.92]}, "guest_Voronoi_volume_A3": 11.7, "largest_move_of_the_host_A": 0.07, "guest_Bader_charge_e": 0.45, "change_in_work_function_eV": 0.0, "segregation_energy_eV": -0.38}, "change_in_work_of_separation_eV_per_guest": {"r²SCAN": 0.12, "PBEsol": 0.19, "RPBE": 0.16}, "at_this_coverage": {"r²SCAN": {"J_m2": 0.03, "percent_of_the_clean_work": 0.7}}, "agreement": "The methods agree on the sign. In r²SCAN, PBEsol and RPBE it raises the work of separation of the interface. They span 0.07 eV, or 37% of the largest."}, "with_the_guest_on_the_face_of_the_other_material": {"form": "1.7 Å beyond the outermost plane of the face of Ta, with one Al site left empty on the other face", "r²SCAN": {"site_without_the_guest": {"neighbours": "6 Ni at a mean 2.51 Å and 4 Al at a mean 2.89 Å"}, "guest_to_neighbours_A": {"Ta": [2.49, 2.49, 2.78, 2.78]}, "largest_move_of_the_host_A": 0.13, "guest_Bader_charge_e": -0.69, "change_in_work_function_eV": -0.53, "segregation_energy_eV": 2.06}, "change_in_work_of_separation_eV_per_guest": {"r²SCAN": 2.55, "PBEsol": 2.84, "RPBE": 2.13}, "at_this_coverage": {"r²SCAN": {"J_m2": 0.59, "percent_of_the_clean_work": 15.3}}, "agreement": "The methods agree on the sign. In r²SCAN, PBEsol and RPBE it raises the work of this parting, which isn't the easiest. They span 0.71 eV, or 25% of the largest."}, "notes_on_the_results": {"doubts": ["The clean NiAl parts more easily within itself, so this isn't where the joint would break, and its own atoms may also gain by staying on the other face."]}}, "structure": {"about": "The lowest form at the interface, relaxed in r²SCAN, in Å, from the guest outwards. The interface is normal to z.", "cell": [[8.591, 0.0, 0.0], [2.864, 8.099, 0.0], [1.908, 0.719, 25.813]], "atoms": "W 0.00 0.00 0.00; Ni -1.37 2.04 -0.09; Ni -1.47 -2.00 -0.10; Ni 1.55 -1.99 -0.11; Ni 1.49 2.06 -0.12; Ni -1.39 0.04 -2.14; Ni 1.48 0.04 -2.14; Ta 1.29 -0.46 2.23; Ta -1.60 -0.53 2.25; Al -2.87 0.08 -0.13; Al 2.88 0.08 -0.14; Al 0.05 -1.97 -2.12; Al 0.05 2.07 -2.15; Ta 0.07 2.19 2.20; Al 0.11 -4.01 -0.15; Al 0.09 4.04 -0.14; Al -2.82 -1.98 -2.16; Al -2.81 2.08 -2.16; Ta -2.79 2.14 2.15; Ta -1.17 -3.30 2.20; Al 2.93 -1.97 -2.16; Al 0.05 0.05 -4.18; Al 2.92 2.08 -2.16; Ta 2.92 2.17 2.14; Ta 1.71 -3.32 2.20; Ni -4.25 -1.97 -0.10; Ta -0.87 0.83 4.57; Ni -1.37 -3.98 -2.17; Ta 4.16 -0.49 2.22; Ni -4.25 0.04 -2.16; Ni 1.51 -3.98 -2.17; Ni -1.37 -1.97 -4.18; Ni 4.35 2.08 -0.11; Ni 1.48 -1.97 -4.18; Ni -1.38 2.08 -4.18; Ni 1.49 2.08 -4.18; Ta 0.07 -1.91 4.52; Al -2.81 0.06 -4.18; Ta 2.00 0.84 4.56; Al 2.91 0.05 -4.18; Ta -4.03 -3.28 2.21; Ta -2.80 -1.90 4.52; Ta 2.93 -1.90 4.52; Al 0.06 -3.99 -4.18; Ta 0.97 3.50 4.56; Ta -1.90 3.50 4.55; Ni -4.23 -3.98 -2.17; Ni -4.24 -1.97 -4.19; Ni -1.38 0.05 -6.20; Ni 1.49 0.06 -6.20; Ni 4.35 2.08 -4.19; Al -2.80 -4.00 -4.19; Al 0.06 -1.96 -6.21; Al 0.05 2.08 -6.21; Ta 4.86 0.82 4.55; Ta 3.83 3.49 4.55; Al -5.61 -4.04 -0.15; Ta 1.05 -0.54 6.83; Al -2.81 -1.96 -6.21; Ta -1.81 -0.53 6.83; Al -2.80 2.08 -6.21; Al 2.92 -1.96 -6.21; Ta 0.03 2.13 6.84; Al 2.92 2.08 -6.20; Ni -4.24 0.06 -6.20; Ni -1.38 -3.99 -6.22; Ni 1.49 -3.99 -6.22; Ta -0.92 -3.24 6.88; Ta -2.84 2.14 6.84; Ta 2.89 2.14 6.84; Ta 1.95 -3.25 6.87; Ta 3.92 -0.53 6.83; Al -5.67 -4.00 -4.19; Al 0.06 0.07 -8.23; Ta -3.78 -3.25 6.88; Ni -4.24 -3.98 -6.22; Ni -1.38 -1.96 -8.23; Ni 1.49 -1.96 -8.23; Ni -1.38 2.09 -8.23; Ni 1.49 2.09 -8.23; Al -2.81 0.07 -8.23; Al 2.92 0.07 -8.23; Al 0.06 -3.98 -8.24; Ta -0.90 0.79 9.24; Ta 0.38 -1.84 9.17; Ni -4.24 -1.97 -8.22; Ta 1.97 0.79 9.24; Ni 4.35 2.09 -8.23; Al -2.81 -3.99 -8.24; Ta -2.49 -1.84 9.17; Ta 0.68 3.43 9.17; Ta 3.24 -1.84 9.17; Ta -2.18 3.43 9.17; Ni -1.38 0.07 -10.25; Ni 1.49 0.07 -10.25; Ta 3.54 3.43 9.17; Al 0.05 -1.95 -10.25; Ta 4.83 0.79 9.24; Al 0.06 2.10 -10.25; Al -5.67 -3.98 -8.24; Al -2.81 -1.95 -10.25; Al -2.81 2.10 -10.25; Al 2.92 -1.95 -10.25; Al 2.92 2.10 -10.25; Ni -4.24 0.07 -10.25; Ni -1.37 -3.98 -10.26; Ni 1.49 -3.98 -10.27; Ni 0.53 0.80 11.49; Al -0.94 -1.19 11.52; Al 1.93 -1.19 11.52; Ni -2.33 0.80 11.49; Ni -4.24 -3.98 -10.27; Al -0.86 2.79 11.52; Ni 0.54 -3.25 11.47; Ni 3.40 0.80 11.49; Al 2.00 2.79 11.52; Ni -2.33 -3.25 11.47; Al -3.80 -1.19 11.52; Al 0.06 0.08 -12.28; Ni 3.40 -3.25 11.47; Ni -1.38 -1.97 -12.28; Ni 1.48 -1.97 -12.28; Ni -1.36 2.13 -12.28; Ni 1.50 2.13 -12.28; Al -2.81 0.08 -12.28; Al 2.92 0.08 -12.28; Al 4.87 2.79 11.52; Al 0.06 -3.97 -12.30; Ni -4.25 -1.97 -12.28; Ni -4.23 2.13 -12.28; Al -2.81 -3.97 -12.30; Al -5.67 -3.97 -12.30"}, "run_times": ["relaxations with the learned potential PET-MAD, which propose the guest's sites, 3 runs (128 to 132 atoms): 45 to 83 s each on 16 vCPUs (AMD EPYC, Intel Xeon).", "r²SCAN relaxation in our DFT code, 13 runs (128 to 132 atoms): 86 to 1,383 s each on 8 vCPUs (AMD EPYC, AMD EPYC 9755, Intel Xeon, Intel Xeon 6975P-C, Intel Xeon Platinum 8488C).", "r²SCAN single point, with a search for lower electronic states, in our DFT code, 3 runs (128 to 132 atoms): 30 to 75 s each on one H200.", "PBEsol stresses of the perfect crystal, for its lattice, in our DFT code (2 atoms): 5 s on 16 vCPUs (AMD EPYC).", "PBEsol single point, with a search for lower electronic states, in our DFT code, 5 runs (128 to 132 atoms): 25 to 34 s each on one H100.", "PBEsol single point, with a search for lower electronic states, in our DFT code (128 atoms): 56 s on 16 vCPUs (AMD EPYC).", "RPBE stresses of the perfect crystal, for its lattice, in our DFT code (2 atoms): 7 s on 16 vCPUs (AMD EPYC).", "RPBE single point, with a search for lower electronic states, in our DFT code, 5 runs (128 to 132 atoms): 23 to 45 s each on one H100.", "RPBE single point, with a search for lower electronic states, in our DFT code (128 atoms): 88 s on 16 vCPUs (AMD EPYC).", "r²SCAN single point, with a search for lower electronic states, in our DFT code, 5 runs (132 atoms): 731 to 2,038 s each on 16 vCPUs (AMD EPYC, Intel Xeon, Intel Xeon Platinum 8488C).", "PBEsol single point, with a search for lower electronic states, in our DFT code, 2 runs (132 atoms): 21 to 26 s each on one H200.", "RPBE single point, with a search for lower electronic states, in our DFT code, 2 runs (132 atoms): 22 to 28 s each on one H200.", "r²SCAN single point, with a search for lower electronic states, in our DFT code, 3 runs (132 atoms): 73 to 82 s each on one H100."]}